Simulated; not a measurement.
{"material": "Mn₅Ge₃ on ZnO(10-10)", "family": "contacts to zinc oxide and gallium oxide", "design": {"semiconductor": "ZnO", "face": "(10-10)", "contact": "Mn5Ge3"}, "method": "Our DFT code. The contact is strained by up to 7% to fit the semiconductor's face, in up to eight orientations. For each, the learned potential PET-MAD searches where the two crystals end and how their outer atoms lie. Cells are ranked by its interface energy plus its energy for straining 1 nm of the contact. The lowest four, of those within 0.4 J/m² of the lowest, are relaxed in r²SCAN with PAW at 480 eV. Each alternates semiconductor and contact, with no vacuum and two interfaces, which are searched separately. Unless the face is polar, its barrier is the mean of the two. The electrostatic potential in the semiconductor's middle places the bulk's HSE06 band edges against r²SCAN's Fermi level, and the result is the mean over the cells. A cell's k-mesh is shifted to leave out the zone's centre and its other high-symmetry points, so that r²SCAN's narrow gap holds the Fermi level back less. VASP supplied the edges' small steps from the k-mesh to the true extrema, and the valence edge's rise by spin–orbit coupling.", "check_against_measurements": {"summary": "This method failed its comparison with measurements on such contacts. Against published electron barriers of 28 contacts on ZnO and β-Ga₂O₃, it was 0.57 eV off (root mean square), and 0.28 eV too low on average. The difference between two contacts was 0.75 eV off, which is worse than the 0.25 eV of predicting none, as it makes barriers vary with the metal far more than measured ones do. Compounds and interface energies are unchecked. That comparison came before the search was made to favour stoichiometric faces, and a rerun of most of its cases was still worse than predicting none. The calculated gaps of ZnO and β-Ga₂O₃ are only 2.50 and 4.19 eV, against a measured 3.35 (as quoted in Allen's thesis, University of Canterbury, 2008) and 4.88 (as quoted by Mock et al., Physical Review B 96, 245205, 2017), so hole barriers are probably too low. So these values are this method's, and aren't known to be a real contact's.", "properties": {}}, "no_result": "1 of its 1 cells gave no result, as their electrons didn't reach self-consistency, their distances or energies were impossible, or their runs were lost.", "run_times": ["structure search with the learned potential PET-MAD (197 atoms): 982 s on 16 vCPUs (AMD EPYC)."]}